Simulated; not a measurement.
{"formula": "ScNi2Ge", "space_group": "Cmcm", "property": "optical response and colour of a metal", "method": {"name": "r²SCAN", "program": "dft", "known_error": "In our tests on 21 metals, its reflectance near 633 nm missed the measured one by 4 percentage points in the median, but by 19 to 28 in copper, TiN and AuAl₂, and in an earlier test by 38 in VN."}, "notes": ["The spectrum is that of independent particles, without local fields or spin–orbit coupling. The free electrons' damping isn't calculated, but taken as 0.1 eV. The transitions between bands are smeared by 0.1 eV, and their lifetimes, which would smooth peaks and dips, are left out.", "A reflectance is a flat surface's at normal incidence, and the colour is that of its mirror reflection in daylight. They and ε are means over polarisations. The film is free-standing and has that mean ε, and the sunlight is AM1.5G. The sphere is far smaller than the wavelength, and a value for a range is a mean over photon energy.", "The lowest plasmon is taken as the first energy at which ε₁ rises through zero with an ε₂ under 2, or under 5 if that zero is sharp. The strongest peak of energy loss can lie far higher. Over 8 eV ε₁ often grazes zero, so the plasmon can be many eV wide, and another zero could have counted. Its energy hasn't been tested against measurement."], "values": {"unscreened_plasma_energy_of_free_electrons_eV": 3.6, "least_unscreened_plasma_energy_over_polarisations_eV": 2.4, "polarisation_of_plasmon_and_onset": "along a", "lowest_plasmon_eV": 17.2, "interband_onset_eV": null, "reflectance_percent": {"450 nm": 52, "550 nm": 51, "633 nm": 50, "650 nm": 51}, "permittivity_at_633_nm": {"ε1": 2.4, "ε2": 18}, "interband_ε2": {"0.5 eV": 26, "0.75 eV": 34, "1 eV": 30, "1.25 eV": 34, "1.5 eV": 28, "2 eV": 18, "3 eV": 16, "5 eV": 7.5}, "colour_CIELAB": {"L*": 76, "a*": 0, "b*": -1, "C*": 1}, "sunlight_absorbed_by_an_opaque_piece_percent": 44, "daylight_through_a_10_nm_film_percent": 24, "width_of_hyperbolic_range_eV": 0.0, "absorption_of_a_small_sphere_in_water_um2_per_um3": {"400 to 700 nm": 14, "700 to 1350 nm": 4.9}, "mean_interband_ε2_from_800_to_2500_nm": 31}, "structure": {"cell": {"a": 3.531, "b": 9.613, "c": 6.651}, "sites": [["Sc", "4c", 0, 0.0476, 0.25], ["Ni", "8f", 0, 0.364, 0.0551], ["Ge", "4c", 0, 0.7662, 0.25]], "relaxed_in": "r²SCAN", "starting_structure": "a calculated one from the Alexandria database"}, "ground_state": {"method": "r²SCAN", "program": "dft", "energy_above_hull_meV_per_atom": 67, "magnetic_order": "none"}, "notes_on_the_results": {"notes": ["The free electrons' plasma energy is 3.60 eV (5.0 along a, 2.4 along b and 2.9 along c). The plasmon is given for light polarised along a, where the crystal conducts best. That polarisation's ε₁ first rises through zero at 1.01 eV, but with an ε₂ of 27 that is too damped to count as a plasmon. The lowest zero that is sharp, or has little loss, is the plasmon at 17.20 eV.", "Up to 8 eV, the mean ε₂ of the transitions between bands has a local peak of 34 at 1.2 eV. For light polarised along a, the ε₂ of the transitions between bands is already over 1 at 0.3 eV, the lowest energy that is looked at, so no onset is given. A clear window, in which it stays under 1 just above the plasmon, is looked for only where the plasmon lies under 5 eV.", "At 633 nm, by axis, ε is 2.2 + 15i along a, 7.2 + 20i along b and −2.2 + 19i along c. Depending on the polarisation, it reflects 46% along a, 49% along b and 55% along c, a contrast of 9 points.", "The absorption of a small sphere of it in water has no strong, clear peak between 0.5 and 5 eV, but rises to 60 μm² per μm³ by 5 eV. The sphere's plasmon needs ε₁ near −3.5 and a small ε₂.", "From 1.22 eV to 2.11 eV, ε₁ is negative for one polarisation and positive for another, and that is the widest of several such stretches. But to count as hyperbolic it has to be larger in size than ε₂ in both, and no such range is 0.05 eV wide. Within that stretch it comes nearest at 1.39 eV, where ε is −7.5 + 28i along a, 8.2 + 30i along b and 5.5 + 35i along c.", "The remaining notes are on the crystal's structure and ground state.", "Another structure of this formula, one from Alexandria in space group P6_3/mmc, lies 40 meV per atom below the crystal."]}, "run_times": {"this_property": ["r²SCAN single point with independent-particle optics (8 atoms, 540 k-points, 270-point k-mesh for the optics, 129 bands, k·p interpolation between the k-points): 2.2 min on 4 vCPUs (Intel Xeon)."]}}